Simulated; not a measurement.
{"formula": "MgMn4O8", "space_group": "P-1", "property": "altermagnetism and spin splitting", "method": {"name": "r²SCAN+U (U = 1.7 eV on Mn)", "program": "dft", "known_error": "Its classing of a given order agreed with a second analysis for all 137 antiferromagnets in our tests, so it is as sure as the calculated order and structure."}, "notes": ["The remaining notes are on the crystal's structure and ground state.", "In our tests on oxides, the gap in r²SCAN with a U missed measured ones by 0.5 eV on average, and was about as often too wide as too narrow.", "r²SCAN+U can choose the wrong magnetic order, or give one to a crystal that really has none."], "values": {"is_altermagnet": false, "largest_spin_moment_within_a_sphere_μB": 3.3}, "structure": {"cell": {"a": 5.192, "b": 5.695, "c": 5.841, "alpha": 62.68, "beta": 89.77, "gamma": 72.24}, "sites": [["Mg", "1a", 0, 0, 0], ["Mn", "2i", 0.4594, 0.5152, 0.7424], ["Mn", "2i", 0.4973, 0.0014, 0.7452], ["O", "2i", 0.2804, 0.7692, 0.862], ["O", "2i", 0.2852, 0.2192, 0.9035], ["O", "2i", 0.2946, 0.7578, 0.3354], ["O", "2i", 0.3175, 0.2318, 0.3935]], "relaxed_in": "r²SCAN+U (U = 1.7 eV on Mn)", "starting_structure": "a calculated one from the Materials Project"}, "ground_state": {"method": "r²SCAN+U", "program": "dft", "energy_above_hull_meV_per_atom": 53, "magnetic_order": "antiferromagnetic"}, "notes_on_the_results": {"notes": ["In the calculated order, spins are opposed in all of the Mn1–Mn2 pairs at 2.84 Å and in all at 2.86 Å. An element's sites are numbered as they come in the structure. The real crystal's pattern can be another.", "It isn't an altermagnet, since an inversion takes one spin's atoms to the other's, which makes the two spins' bands the same at every k-point. None of the orders that were searched is one."]}}